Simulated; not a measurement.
{"formula": "SrLu2O4", "space_group": "Pnma", "property": "surface energy and band edges", "of": {"face": "(1 0 0)", "termination": "half a plane of Sr, with O at 0.40 Å beneath it as cut"}, "method": {"name": "r²SCAN on a slab, with HSE06 for the band edges that are marked so", "program": "dft", "known_error": "In our tests on ten faces, ionisation energies were on average 0.4 eV off in HSE06 and 0.8 in r²SCAN, and up to 1.1 and 1.7 too low (MgO), and seven faces' affinities 0.3 and 0.4 eV off on average, and up to 0.9 and 1.2; the surface energy is untested."}, "notes": ["The band edges are the crystal's own, and leave out the face's states in the gap.", "The cut leaves half of one plane on each side, and a face that ends in a whole plane can have very different values.", "The cut breaks 20.5 Sr–O (2.57 to 2.81 Å) and 5.1 Lu–O (2.23 Å) bonds per nm², for the two new faces together.", "The slab is bare and stoichiometric. A learned potential (PET-OMat) chose its cut and starting positions, from which r²SCAN relaxed it, with its middle held. A reconstruction may have been missed.", "The remaining notes are on the crystal's structure and ground state.", "The gap in r²SCAN is typically 20 to 30% too narrow, by our tests."], "caution": "Some of these results are doubtful; see the notes after them.", "structure": {"cell": {"a": 9.965, "b": 3.331, "c": 11.73}, "sites": [["Sr", "4c", 0.2462, 0.25, 0.1508], ["Lu", "4c", 0.0739, 0.25, 0.3883], ["Lu", "4c", 0.0786, 0.25, 0.8912], ["O", "4c", 0.0757, 0.25, 0.5762], ["O", "4c", 0.2902, 0.25, 0.8306], ["O", "4c", 0.3776, 0.25, 0.521], ["O", "4c", 0.4816, 0.25, 0.2832]], "relaxed_in": "r²SCAN", "starting_structure": "a calculated one from the Open Quantum Materials Database", "slab": {"atoms": 168, "thickness_A": 29.9, "surface_cell": {"a": 6.66, "b": 11.73, "gamma": 90.0}}}, "values": {"surface_energy_J_per_m2": 1.25, "ionisation_energy_eV": 3.33, "electron_affinity_eV": -0.74, "ionisation_energy_hse06_eV": 4.15, "electron_affinity_hse06_eV": -1.16, "gap_at_face_eV": 2.34, "filled_surface_states_above_valence_top_eV": 0.17, "empty_surface_states_below_conduction_bottom_eV": 1.56, "tensile_surface_stress_averaged_over_directions_N_per_m": 0.3, "outer_atoms_move_out_from_slab_middle_A": {"Sr": {"least": -0.2, "greatest": -0.09}}}, "ground_state": {"method": "r²SCAN", "program": "dft", "energy_above_hull_meV_per_atom": 0, "magnetic_order": "none"}, "notes_on_the_results": {"notes": ["Relaxing forms new Sr–O bonds of 2.38 Å in place of severed ones.", "The lowest of the face's empty states lies only 0.82 eV under the vacuum level, and so may reach well outside the face.", "The remaining notes are on the crystal's structure and ground state.", "Learned potentials relaxed some other structures of this formula and put them higher, and DFT didn't calculate them, so one may still be lower."]}, "run_times": {"this_property": ["The learned potential PET-OMat, first guess at the structure, which DFT may not use (28 atoms): 11 s on 4 vCPUs (AMD EPYC).", "The learned potential PET-OMat, screening and relaxations of candidate slabs, 4 runs: from 2.0 min (at most 128 atoms, 1 face) to 9.4 min (at most 128 atoms, 13 faces) on 16 vCPUs (AMD EPYC), summing to 20 min.", "r²SCAN relaxation in a fixed cell, 5 runs (cell with vacuum): from 21 s (28 atoms, 10 k-points, 6 steps) to 4.4 min (168 atoms, 6 k-points, 5 steps) on 16 vCPUs (AMD EPYC), summing to 10 min.", "r²SCAN single point, 4 runs (28 atoms): from 24 s (63 k-points) to 47 s (21 k-points, cell with vacuum) on 4 vCPUs (AMD EPYC), summing to 2.2 min.", "r²SCAN single point, 7 runs: from 17 s (56 atoms, 24 k-points) to 3.9 min (168 atoms, 8 k-points, cell with vacuum) on 16 vCPUs (AMD EPYC), summing to 9.9 min.", "r²SCAN single point with band energies, 2 runs (cell with vacuum): 89 s (56 atoms, 21 k-points, bands at 23 k-points) and 10 min (168 atoms, 8 k-points, bands at 14 k-points) on 16 vCPUs (AMD EPYC).", "r²SCAN single point with band energies, 2 runs (28 atoms, bands at 1 k-point): 12 s (12 k-points) and 16 s (24 k-points) on 4 vCPUs (AMD EPYC).", "HSE06 single point, 3 runs: from 17 s (28 atoms, 12 k-points) to 5.3 min (112 atoms, 4 k-points, cell with vacuum) on 16 vCPUs (AMD EPYC), summing to 6.6 min.", "Together these used 16 vCPU-hours.", "These runs were for 4 cuts of its faces together."]}}